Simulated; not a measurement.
{"material": "AlN with Gd on 8.33% of the cation sites, as a (0001) film at +3% biaxial strain", "wanted": "its permittivity, stiffness and piezoelectric constants", "series": ["AlN with 4 X on cation sites, in a cell of 48 formula units, as a film at +3% strain: the element X changes", "AlN with 4 Gd on cation sites, in a cell of 48 formula units, as a film: the strain changes", "AlN with n Gd on cation sites, in a cell of 48 formula units, as a film at +3% strain: the number n changes"], "method": "Plane-wave PAW DFT in our DFT code, at 0 K, in a neutral periodic cell of 48 formula units, Al44Gd4N48, with a smooth cutoff centred at 570 eV (510 in HSE06). Structures were searched with the learned potential PET-MAD, and relaxed on the forces of r²SCAN+rVV10. The cations are in one fixed quasi-random arrangement. The film is a bulk cell with no surfaces, whose plane is held at this strain from the same composition's stress-free wurtzite phase (positive is tensile). Its height is free. The 4f shell of Gd is held in the core. Values in r²SCAN, PBEsol and LDA are each relaxed again in that functional, on its own lattice. Gaps are between the last filled and the first empty level on four k-points that include Γ, after a search for lower electronic states, and HSE06's are on the r²SCAN+rVV10 structures. Optical permittivities and Born charges are by perturbation theory, on k-points that our DFT code refines. The ions' harmonic response, the stiffness and the Berry phases are by finite differences on the k-point (¼, ¼, ¼).", "definitions": "Permittivities are relative and at fixed strain, stiffnesses are at fixed field, and piezoelectric constants are the proper ones. All are those of one domain, with no part from moving walls, hopping defects or a change of phase. Axis 3 is c, from a cation to the anion that it bonds along c, and the tensors are averaged about it. d33f = e33/C33 and e31f = e31 − e33·C13/C33 are a clamped film's, kt² = e33²/(e33² + ε₀·ε33·C33), and the sound speed is the longitudinal one at open circuit. Stiffnesses are the slopes of the stress in the strained state, and C13 is that of σ3. The effective polar frequency is that at which one vibration with all the Born charges' strength would give the ions' part of the permittivity. The shifts are means along axis 3, for a field or a strain along it, and linearity is tested only there. Coordinations are Hoppe's effective ones.", "known_errors": ["Mean errors of r²SCAN+rVV10 against measurements at room temperature, with marks that were set beforehand: undoped wurtzites' stiffness, 5% on 15 values (mark 10%); undoped wurtzites' piezoelectric constants, 17% on 6 values (mark 20%); undoped wurtzites' static permittivity, 8% on 5 values (mark 15%); AlScN's stiffness, 5% on 14 values (mark 10%) and 8% on 6 changes with doping (mark 50%); AlScN's piezoelectric constants e, 10% on 11 values (mark 20%) and 22% on 2 changes with doping (mark 50%); AlScN's piezoelectric constants d, 13% on 7 values (mark 30%); d33 in wurtzite alloys other than AlScN, 57% on 4 values (mark 30%), which misses; their gain in d33, 37% on 6 changes with doping (mark 50%); AlN alloys' coupling, 36% on 7 values (mark 30%) and 65% on 2 changes with doping (mark 50%), which misses; AlN alloys' sound speed, 6% on 5 values (mark 7%) and 20% on 3 changes with doping (mark 50%); AlN alloys' static permittivity, 19% on 8 values (mark 20%); wurtzites' optical permittivity, 12% on 11 values (mark 10%) and 37% on 5 changes with doping (mark 50%), which misses.", "For AlN and its alloys alone, the sizes were off by these amounts: static permittivity −35 to +15% (9 values); constants e −13 to +24% (14 values); constants d −22 to +28% (9 values); coupling −4 to +94% (7 values); stiffness −16 to +14% (19 values); optical permittivity −6 to −3% (3 values).", "Most alloys' measured values are films' or resonators', and laboratories differ by up to about half, so that error may not all be the method's. Strained films, GaN's piezoelectric constants and hosts other than AlN, GaN and ZnO weren't checked against measurements.", "Against denser k-meshes, in three alloys, the semilocal permittivities, stiffnesses and e33 moved by 0.2% at most, and the shears' e by under 2%.", "In 8 polar cells VASP, along our DFT code's patterns of shifts, differed on average by 12.6% in the ions' part of ε33, 1.2% in e33 and 0.3% in C33.", "In 12 nitride alloys, the standard deviation between two or three quasi-random arrangements was 0 to 8% in e33, 1 to 12% in d33f and 0 to 5% in ε33."], "phases": {"wurtzite": {"static_permittivity_33": {"r²SCAN+rVV10": 11.11, "r²SCAN": 11.11, "PBEsol": 12.03, "LDA": 11.73}, "static_permittivity_11": {"r²SCAN+rVV10": 9.18, "r²SCAN": 9.23, "PBEsol": 9.69, "LDA": 9.46}, "optical_permittivity_33": {"r²SCAN+rVV10": 4.72, "r²SCAN": 4.7, "PBEsol": 5.18, "LDA": 5.07}, "optical_permittivity_11": {"r²SCAN+rVV10": 4.6, "r²SCAN": 4.58, "PBEsol": 5.0, "LDA": 4.9}, "e33_C_per_m2": {"r²SCAN+rVV10": 2.25, "r²SCAN": 2.19, "PBEsol": 2.42, "LDA": 2.49}, "e31_C_per_m2": {"r²SCAN+rVV10": -0.48, "r²SCAN": -0.45, "PBEsol": -0.54, "LDA": -0.57}, "e15_C_per_m2": {"r²SCAN+rVV10": -0.14, "r²SCAN": -0.12, "PBEsol": -0.16, "LDA": -0.18}, "d33f_pm_per_V": {"r²SCAN+rVV10": 8.52, "r²SCAN": 8.25, "PBEsol": 10.25, "LDA": 10.12}, "e31f_C_per_m2": {"r²SCAN+rVV10": -1.39, "r²SCAN": -1.32, "PBEsol": -1.64, "LDA": -1.72}, "thickness_coupling_kt2_percent": {"r²SCAN+rVV10": 16.3, "r²SCAN": 15.5, "PBEsol": 18.9, "LDA": 19.6}, "C33_GPa": {"r²SCAN+rVV10": 265, "r²SCAN": 266, "PBEsol": 236, "LDA": 246}, "C11_GPa": {"r²SCAN+rVV10": 310, "r²SCAN": 308, "PBEsol": 291, "LDA": 306}, "C12_GPa": {"r²SCAN+rVV10": 103, "r²SCAN": 100, "PBEsol": 102, "LDA": 109}, "C13_GPa": {"r²SCAN+rVV10": 108, "r²SCAN": 105, "PBEsol": 108, "LDA": 114}, "C44_GPa": {"r²SCAN+rVV10": 119, "r²SCAN": 119, "PBEsol": 110, "LDA": 115}, "sound_speed_along_c_km_per_s": {"r²SCAN+rVV10": 9.13, "r²SCAN": 9.13, "PBEsol": 8.78, "LDA": 8.9}, "gap_eV": {"r²SCAN+rVV10": 3.84, "r²SCAN": 3.86, "PBEsol": 3.15, "LDA": 3.39, "HSE06": 4.55}, "lattice_constants_A": {"r²SCAN+rVV10": [3.264, 4.927], "r²SCAN": [3.268, 4.936], "PBEsol": [3.271, 4.92], "LDA": [3.246, 4.879]}, "what_explains_them_in_r²SCAN+rVV10": {"c_over_a": 1.509, "mean_u": 0.3937, "least_and_most_buckling_of_a_column_A": [0.33, 0.58], "volume_per_cation_site_A3": 22.72, "density_g_per_cm3": 3.789, "by_element": {"Al": {"coordination": 4.0, "bond_A": 1.926, "bader_charge_e": 2.49, "born_charge_11_33_e": [2.57, 2.75], "shift_against_N_pm_per_MV_per_cm": 0.27, "shift_against_N_pm_per_percent_of_strain": 1.2}, "Gd": {"coordination": 4.3, "bond_A": 2.261, "bader_charge_e": 1.9, "born_charge_11_33_e": [3.13, 3.47], "shift_against_N_pm_per_MV_per_cm": 0.4, "shift_against_N_pm_per_percent_of_strain": 2.05}, "N": {"coordination": 3.8, "bond_A": 1.934, "bader_charge_e": -2.44, "born_charge_11_33_e": [-2.62, -2.81]}}, "mean_stress_in_the_plane_GPa": 11.1, "effective_polar_frequency_11_33_per_cm": [584, 531], "ions'_part_of_the_permittivity_33": {"linear": 6.39, "between fields of ±1 MV/cm": 6.37}, "with_the_ions_clamped": {"e33_C_per_m2": -0.31, "C33_GPa": 391}, "ions'_part_of_e33_C_per_m2": {"linear": 2.56, "between strains of ±0.5%": 2.57}}}}, "changes": {"from": "AlN with Gd on 8.33% of the cation sites, as a (0001) film at 0% biaxial strain", "the wurtzite phase's static permittivity along c": {"r²SCAN+rVV10": 0.81, "r²SCAN": 0.78, "PBEsol": 1.03, "LDA": 1.0, "methods_agree_on_the_sign": "yes"}, "the wurtzite phase's e33, in C/m²": {"r²SCAN+rVV10": 0.64, "r²SCAN": 0.63, "PBEsol": 0.71, "LDA": 0.72, "methods_agree_on_the_sign": "yes"}, "the wurtzite phase's d33 with its plane clamped, in pm/V": {"r²SCAN+rVV10": 3.7, "r²SCAN": 3.56, "PBEsol": 4.69, "LDA": 4.6, "methods_agree_on_the_sign": "yes"}, "the wurtzite phase's thickness coupling kt², in %": {"r²SCAN+rVV10": 8.4, "r²SCAN": 8.1, "PBEsol": 10.0, "LDA": 10.3, "methods_agree_on_the_sign": "yes"}, "the wurtzite phase's C33, in GPa": {"r²SCAN+rVV10": -69, "r²SCAN": -68, "PBEsol": -71, "LDA": -75, "methods_agree_on_the_sign": "yes"}}, "r²SCAN+rVV10_structure_of_the_wurtzite_phase": {"cell_A": [[9.791, 0.0, 0.0], [0.0, 11.306, 0.0], [0.0, 0.0, 9.853]], "fractional_positions": {"Al": "0.9984 0.0031 0.0003; 0.1642 0.2504 0.9989; 0.0010 0.1663 0.2515; 0.1536 0.4134 0.2451; 0.9927 0.9991 0.5019; 0.1591 0.2528 0.5010; 0.9996 0.1671 0.7498; 0.1607 0.4196 0.7563; 0.9977 0.5010 0.0004; 0.1635 0.7495 0.0009; 0.0035 0.6681 0.2514; 0.1555 0.9154 0.2444; 0.9921 0.4972 0.5021; 0.1573 0.7554 0.5018; 0.0009 0.6657 0.7503; 0.1620 0.9166 0.7588; 0.3318 0.0006 0.0033; 0.5011 0.2456 0.0070; 0.3290 0.1744 0.2462; 0.5106 0.4049 0.2485; 0.5076 0.2425 0.4947; 0.3312 0.1596 0.7562; 0.3309 0.5019 0.0107; 0.4935 0.7543 0.9930; 0.3274 0.6841 0.2477; 0.5039 0.9202 0.2442; 0.5070 0.7549 0.5089; 0.3250 0.6720 0.7544; 0.5010 0.9180 0.7573; 0.6697 0.0004 0.9997; 0.8348 0.2483 0.0005; 0.6717 0.1621 0.2501; 0.8369 0.4087 0.2517; 0.6759 0.9960 0.5006; 0.8337 0.2478 0.5004; 0.6687 0.1577 0.7496; 0.8403 0.4155 0.7525; 0.6705 0.4925 0.0018; 0.8425 0.7550 0.9966; 0.8403 0.9212 0.2505; 0.6813 0.4990 0.5055; 0.8358 0.7509 0.5074; 0.6738 0.6700 0.7533; 0.8363 0.9176 0.7518", "Gd": "0.3322 0.9990 0.4863; 0.4990 0.4114 0.7423; 0.3281 0.5044 0.4738; 0.6666 0.6691 0.2385", "N": "0.9992 0.0061 0.1922; 0.1624 0.2507 0.1905; 0.9985 0.1630 0.4471; 0.1349 0.4063 0.4349; 0.0002 0.0017 0.6972; 0.1675 0.2511 0.6982; 0.9999 0.1673 0.9431; 0.1651 0.4175 0.9521; 0.9946 0.5024 0.1928; 0.1619 0.7507 0.1922; 0.9979 0.6626 0.4478; 0.1361 0.9087 0.4351; 0.9996 0.4993 0.6970; 0.1618 0.7549 0.6973; 0.0013 0.6653 0.9428; 0.1636 0.9167 0.9530; 0.3297 0.0038 0.2053; 0.5028 0.2416 0.1983; 0.3299 0.1950 0.4360; 0.5293 0.4055 0.4501; 0.3289 0.9945 0.7169; 0.4993 0.2176 0.6861; 0.3326 0.1677 0.9508; 0.4966 0.4145 0.9703; 0.3323 0.5027 0.2115; 0.4768 0.7657 0.1808; 0.3331 0.7028 0.4403; 0.5296 0.9073 0.4357; 0.3087 0.5133 0.7028; 0.4995 0.7509 0.7052; 0.3294 0.6673 0.9481; 0.5014 0.9211 0.9489; 0.6717 0.9992 0.1919; 0.8368 0.2455 0.1952; 0.6727 0.1597 0.4434; 0.8350 0.4126 0.4454; 0.6701 0.9942 0.6964; 0.8320 0.2487 0.6953; 0.6675 0.1666 0.9450; 0.8361 0.4132 0.9451; 0.6729 0.4755 0.1910; 0.8595 0.7643 0.1875; 0.6693 0.6651 0.4681; 0.8351 0.9143 0.4459; 0.6918 0.5099 0.6980; 0.8384 0.7537 0.7014; 0.6686 0.6668 0.9554; 0.8350 0.9196 0.9437"}}, "run_times": ["one phase's search with PET-MAD, and its r²SCAN+rVV10 relaxations in our DFT code (96 atoms): 149 s on 4 vCPUs (AMD EPYC).", "one phase's search with PET-MAD, and its r²SCAN+rVV10 relaxations in our DFT code (96 atoms): 120 s on 8 vCPUs (AMD EPYC).", "one phase's r²SCAN+rVV10 relaxations in our DFT code as a clamped film, with starts and steps from PET-MAD (96 atoms): 118 s on 8 vCPUs (AMD EPYC).", "r²SCAN+rVV10 relaxations and responses to fields and strains, for 1 phase, in our DFT code (96 atoms): 427 s on 16 vCPUs (AMD EPYC).", "the phases relaxed again in r²SCAN, in our DFT code, with steps from PET-MAD (96 atoms): 49 s on 8 vCPUs (AMD EPYC).", "r²SCAN relaxations and responses to fields and strains, for 1 phase, in our DFT code (96 atoms): 296 s on 16 vCPUs (AMD EPYC).", "the phases relaxed again in PBEsol, in our DFT code, with steps from PET-MAD (96 atoms): 33 s on 8 vCPUs (AMD EPYC).", "PBEsol relaxations and responses to fields and strains, for 1 phase, in our DFT code (96 atoms): 284 s on 16 vCPUs (AMD EPYC).", "the phases relaxed again in LDA, in our DFT code, with steps from PET-MAD (96 atoms): 36 s on 8 vCPUs (AMD EPYC).", "LDA relaxations and responses to fields and strains, for 1 phase, in our DFT code (96 atoms): 318 s on 16 vCPUs (AMD EPYC).", "HSE06 single points in our DFT code, with a search for lower electronic states (96 atoms): 9 s on one H200."]}